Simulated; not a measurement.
{"material": "Ruddlesden–Popper Sr₄Ti₃O₁₀, stress-free", "wanted": "its permittivity, soft modes and gap, as a capacitor's dielectric", "series": ["Ruddlesden–Popper Srₙ₊₁TiₙO₃ₙ₊₁, stress-free: n changes", "Ruddlesden–Popper A₄Ti₃O₁₀, stress-free: A changes", "Ruddlesden–Popper Sr₄M₃O₁₀, stress-free: M changes"], "method": "Plane-wave PAW DFT in VASP 6.6.1 (a patched build, r10), at 0 K and without spin, in a neutral periodic cell, Sr₈Ti₆O₂₀. It has a cutoff of 600 eV, mostly the GW potentials, a correction for Pulay stress, and 16 k-points, moved a quarter of a step off Γ. The learned potential PET-MAD searched for distortions from 34 shaken starts, and PBEsol relaxed its lowest 2 minima and went on from the lowest. Each functional relaxed the atoms and the lattice itself, and went on downhill wherever a vibration at Γ was unstable, alone or with a strain, whose stiffness was taken from the learned potential. So only distortions with this cell's period were tried. Force constants are by central differences: along all 99 directions in PBEsol, and along the soft and polar ones (22 in r²SCAN+rVV10 and 23 in the LDA) in the others, with PBEsol's between the rest. Optical permittivities and Born charges are by perturbation theory, which VASP doesn't have for meta-GGAs. So each permittivity that is labelled r²SCAN+rVV10 has that functional's structure and forces, but PBEsol's optical part and Born charges on that structure. For fields of 1 MV/cm, the atoms are relaxed at fixed strain under the field's forces on their zero-field Born charges, with the symmetry that the field leaves. Gaps are on a finer mesh through Γ. A hybrid's is for the r²SCAN+rVV10 structure, as PBEsol's gap there plus the hybrid's change from it on a coarse mesh. The dielectric-dependent hybrid is PBE0 with its share of exact exchange set to 1 over PBEsol's mean optical permittivity there.", "definitions": "Permittivities are relative and at fixed strain, for one domain with classical ions at 0 K, and have no part from moving walls, hopping defects or carriers. a, b and c are the conventional axes of the ideal Ruddlesden–Popper structure, as this cell deforms them. Where it shears them, values along a, b and c are along the three perpendicular directions that lie nearest to them. A mean is a third of the trace. A numerical range is for every force constant being 0.1 eV/Å² stiffer or softer, and a permittivity is given as over a value where a direction that carries a dipole is too flat to resolve. The permittivity between two fields is the change in electric displacement over the change in field, each applied to the relaxed cell. An axis's soft mode is the lowest transverse vibration that gives at least a tenth of the ions' permittivity along it, or else the one that gives most. Where several give about a tenth, a slight change in the forces can change which that is. A negative frequency is an imaginary one. A polar distortion is one that allows a polarisation which the ions on their ideal sites wouldn't, and may be only a dopant's off-centring. Shifts are from the nearest ideal sites, less the anions' mean shift. Their polarisation has no part from the electrons, and includes that of the atoms that move around a dopant or vacancy, which isn't ferroelectricity. Space groups hold within 0.012 Å, and coordinations are Hoppe's effective ones. A cell's framework is the bonds of the cations on Ti's sites, up to 1.3 times each one's mean length. The cell counts as its phase while it keeps most of the ideal framework's bonds, gains few others, and keeps roughly its shape, so it may be tilted, distorted, or rebuilt around a dopant.", "known_errors": ["Against measurements, where the first method is judged by marks that were set beforehand. In these checks alone, a cell with any polar distortion counts as having a 1/ε of 0, since none of the measured crystals is ferroelectric.", "1/ε of titanates and KTaO₃ at room temperature, in r²SCAN+rVV10, PBEsol and the LDA: 5 values are off by a mean 46%, 61% and 32%, or with signs −43%, −61% and −12% (mark 20%). That misses. Scored again afterwards, with each polar cell's own permittivity: 5 values are off by a mean 36%, 42% and 32%, or with signs −33%, −41% and −12%.", "1/ε of rutile, titanates and BaZrO₃ under 50 K, in r²SCAN+rVV10, PBEsol and the LDA: 6 values are off by a mean 32%, 49% and 31%, or with signs −27%, −49% and −2.7% (mark 20%). That misses.", "1/ε between undoped oxides or their axes, in r²SCAN+rVV10, PBEsol and the LDA: 20 changes are off by 23%, 24% and 26% of their mean size (mark 50%); the sign is right in 20, 20 and 20 of 20 (mark 80%). That passes. Scored again afterwards, with each polar cell's own permittivity: 20 changes are off by 24%, 26% and 26% of their mean size; the sign is right in 20, 19 and 20 of 20.", "Whether a crystal, alloy or strained film is ferroelectric when cold, in r²SCAN+rVV10, PBEsol and the LDA: it's right in 17, 15 and 17 of 19 (mark 80%). That passes.", "SrTiO₃'s permittivity between ±1 MV/cm at room temperature, from a fit that is probably extrapolated, and which of two directions in rutile a field lowers more, in r²SCAN+rVV10, PBEsol and the LDA: 1 value is off by 39%, 54% and 17%, or with signs 39%, 54% and 17% (mark 30%); the sign is right in 1, 1 and 1 of 1 (mark 100%). That misses.", "Undoped oxides' soft modes at room temperature, in r²SCAN+rVV10, PBEsol and the LDA: 11 values are off by a mean 17%, 27% and 15%, or with signs −14%, −27% and −9% (mark 15%). That misses.", "Undoped oxides' lattice constants at room temperature, in r²SCAN+rVV10, PBEsol and the LDA: 12 values are off by a mean 0.2%, 0.3% and 1.2%, or with signs −0.2%, −0.3% and −1.2% (mark 0.5%). That passes.", "Undoped oxides' optical permittivity, which for the first method is PBEsol's on its structure, in r²SCAN+rVV10, PBEsol and the LDA: 7 values are off by a mean 15%, 16% and 15%, or with signs 15%, 16% and 15% (mark 10%). That misses.", "Undoped oxides' gaps, mostly optical ones, in HSE06, the dielectric-dependent hybrid, r²SCAN+rVV10, PBEsol and the LDA: 18 values are off by a mean 8%, 6%, 29%, 42% and 40%, or with signs −2.6%, 3.0%, −29%, −42% and −40% (mark 10%); 11 changes are off by 38%, 20%, 38%, 48% and 43% of their mean size (mark 50%); the sign is right in 10, 11, 10, 9 and 10 of 11 (mark 80%). That passes.", "A ferroelectric cell's permittivity is that of one frozen domain. So a dopant or strain that makes it more polar can lower it here, and yet raise it at room temperature, by bringing the Curie point nearer. No such permittivity has a check against measurements.", "A finer k-mesh moved a soft mode's force constant by up to 0.1 eV/Å² in rutile, anatase and SrTiO₃, which is about 3% of a permittivity of 100, and 30% of one of 1,000. Equivalent axes can differ by as much. Four cases were repeated whole on finer meshes, which moved their gaps by under 1%.", "In the first 63 repeats in Quantum ESPRESSO, with other potentials, PBEsol's 1/ε differed by a median 3%. Soft crystals differed more: KTaO₃'s permittivity was about 330 here and 2,500 there, and BaO's 109 and 75.", "The learned potential slightly favours polar forms. Of the first 135 cells that were searched again from another seed, two ended lower, by 1 and 4 meV per formula unit. "], "doubts": ["Some of these results are doubtful; see the notes after them."], "static_permittivity_along_a_b_c": {"r²SCAN+rVV10": [259, 259, 37.8], "PBEsol": [720, 720, 39.9], "LDA": [205, 205, 35.5]}, "mean_static_permittivity": {"r²SCAN+rVV10": 185, "PBEsol": 492, "LDA": 148}, "principal_static_permittivities": {"r²SCAN+rVV10": [37.8, 253, 265], "PBEsol": [39.9, 650, 790], "LDA": [35.5, 200, 209]}, "optical_permittivity_along_a_b_c": {"PBEsol on the r²SCAN+rVV10 structure": [5.75, 5.75, 5.51], "PBEsol": [5.74, 5.74, 5.51], "LDA": [5.76, 5.76, 5.53]}, "along b (the most polarisable axis in PBEsol)": {"static_permittivity's_numerical_range": {"r²SCAN+rVV10": [231, 295], "PBEsol": [510, 1220], "LDA": [186, 228]}, "permittivity_between_fields_of_±1_MV_per_cm": {"r²SCAN+rVV10": 147, "PBEsol": 172, "LDA": 135}, "polarisation_gained_in_each_field_uC_per_cm2": {"r²SCAN+rVV10": [12.9, 12.9], "PBEsol": [15.17, 15.17], "LDA": [11.89, 11.89]}, "energy_stored_in_each_field_J_per_cm3": {"r²SCAN+rVV10": [5.17, 5.17], "PBEsol": [5.17, 5.17], "LDA": [5.03, 5.03]}}, "soft_mode_along_a_b_c_per_cm": {"r²SCAN+rVV10": [72, 72, 181], "PBEsol": [41, 41, 175], "LDA": [73, 73, 187]}, "its_share_of_the_ions'_permittivity": {"r²SCAN+rVV10": [0.25, 0.25, 0.3], "PBEsol": [0.48, 0.48, 0.32], "LDA": [0.21, 0.21, 0.3]}, "the_cell's_lowest_and_highest_optical_vibration_per_cm": {"PBEsol": [33, 816]}, "gap_eV": {"r²SCAN+rVV10": 2.27, "PBEsol": 1.87, "LDA": 1.88, "HSE06": 3.4, "dielectric-dependent hybrid": 3.45}, "dielectric-dependent_hybrid's_share_of_exact_exchange": 0.176, "space_group": {"r²SCAN+rVV10": "Cmce", "PBEsol": "Cmce", "LDA": "Cmce"}, "a_b_c_A": {"r²SCAN+rVV10": [3.893, 3.893, 28.077], "PBEsol": [3.887, 3.887, 28.018], "LDA": [3.849, 3.849, 27.771]}, "angles_deg": {"r²SCAN+rVV10": [90.0, 90.0, 90.0], "PBEsol": [90.0, 90.0, 90.0], "LDA": [90.0, 90.0, 90.0]}, "volume_per_formula_unit_A3": {"r²SCAN+rVV10": 212.79, "PBEsol": 211.61, "LDA": 205.72}, "mean_polar_shift_of_Ti_along_a_b_c_A": {"r²SCAN+rVV10": [0.0, 0.0, 0.0], "PBEsol": [0.0, 0.0, 0.0], "LDA": [0.0, 0.0, 0.0]}, "mean_angle_at_the_anions_that_join_octahedra_deg": {"r²SCAN+rVV10": 178.4, "PBEsol": 176.5, "LDA": 175.8}, "what_explains_them_in_r²SCAN+rVV10": {"by_element": {"Sr": {"mean_bond_A": 2.705, "shortest_bond_A": 2.474, "coordination": 10.3, "largest_shift_A": 0.02, "mean_PBEsol_born_charge_along_a_b_c_e": [2.47, 2.47, 2.67]}, "Ti": {"mean_bond_A": 1.951, "shortest_bond_A": 1.946, "coordination": 6.0, "largest_shift_A": 0.05, "mean_PBEsol_born_charge_along_a_b_c_e": [7.14, 7.14, 6.19]}, "O": {"largest_shift_A": 0.05, "mean_PBEsol_born_charge_along_a_b_c_e": [-3.13, -3.13, -2.92]}}, "framework's_bonds": {"ideal": 36, "lost": 0, "new": 0}, "valence_edge": {"over_the_mean_potential_at_the_oxygen_cores_eV": 122.13, "elements'_shares": {"O": 0.98}}, "conduction_edge": {"over_the_mean_potential_at_the_oxygen_cores_eV": 124.39, "elements'_shares": {"Ti": 0.95}}}, "second_code": {"method": "PBEsol in Quantum ESPRESSO 7.5, with PseudoDojo's norm-conserving potentials at 100 Ry, on VASP's PBEsol structure and k-points. It has its own optical permittivity, Born charges and forces, with the ions free only along VASP's responses to fields. A negative inverse means that this structure is unstable there.", "1000_over_each_principal_static_permittivity": {"VASP": [1.3, 1.5, 25.1], "Quantum ESPRESSO": [1.8, 2.1, 25.1]}, "mean_optical_permittivity": {"VASP": 5.67, "Quantum ESPRESSO": 5.61}, "its_pressure_less_VASP's_GPa": -0.5}, "r²SCAN+rVV10_structure": {"cell_A": [[3.893, 3.893, 0.0], [3.893, -3.893, 0.0], [-1.947, -1.947, -14.038]], "fractional_positions": {"Sr": "0.2025 0.5000 0.4050; 0.0685 0.5000 0.1371; 0.7025 0.0000 0.4050; 0.2975 0.0000 0.5950; 0.5685 0.0000 0.1371; 0.4315 0.0000 0.8629; 0.7975 0.5000 0.5950; 0.9315 0.5000 0.8629", "Ti": "0.3599 0.5000 0.7198; 0.1401 0.0000 0.2802; 0.8599 0.0000 0.7198; 0.0000 0.0000 0.0000; 0.6401 0.5000 0.2802; 0.5000 0.5000 0.0000", "O": "0.1118 0.2493 0.7223; 0.1104 0.7493 0.7223; 0.2906 0.5000 0.5812; 0.4305 0.5000 0.8611; 0.3896 0.2493 0.2777; 0.6118 0.2507 0.7223; 0.2094 0.0000 0.4188; 0.7906 0.0000 0.5812; 0.0695 0.0000 0.1389; 0.9305 0.0000 0.8611; 0.2448 0.2552 0.0000; 0.3882 0.7493 0.2777; 0.6104 0.7507 0.7223; 0.2552 0.7552 0.0000; 0.8882 0.7507 0.2777; 0.8896 0.2507 0.2777; 0.7094 0.5000 0.4188; 0.5695 0.5000 0.1389; 0.7552 0.7448 0.0000; 0.7448 0.2448 0.0000"}}, "notes_on_the_results": {"doubts": ["In PBEsol a vibration that carries a dipole is so soft that the static permittivity along b (the most polarisable axis in PBEsol) is uncertain by more than 20%.", "The functionals differ more than twofold on the static permittivity along b (the most polarisable axis in PBEsol).", "In r²SCAN+rVV10 a vibration is so flat that the space group, and the directions of any tilts or polarisation, aren't settled."]}, "run_times": ["a search with the learned potential PET-MAD, 3 runs (16 to 34 atoms): 47 to 157 s each on 16 vCPUs (AMD EPYC, Intel Xeon).", "PBEsol permittivity and Born charges by perturbation theory in Quantum ESPRESSO (34 atoms): 4,471 s on 32 vCPUs (Intel Xeon).", "PBEsol forces on displaced atoms in Quantum ESPRESSO, 3 runs (34 atoms): 576 to 668 s each on 32 vCPUs (AMD EPYC, Intel Xeon)."]}